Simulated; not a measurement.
{"formula": "Cs3Hg2CdF9", "space_group": "P-3m1", "property": "electric field gradients and quadrupole couplings", "method": {"name": "r²SCAN", "program": "dft", "known_error": "These runs use's own PAW data, which differ from the ground state's."}, "notes": ["The gradients are for atoms at rest. Vzz is the tensor's principal value of largest size. A coupling is the size of eQVzz/h, for the isotope's tabulated quadrupole moment Q (Stone, IAEA, INDC(NDS)-0833, 2021). A site's number counts its element's sites in the structure's order.", "Spin–orbit coupling is left out, which can move the gradients at and beside Hg. In our tests it moved some heavy elements' by next to nothing, and Bi's in Bi₂Se₃ by over half.", "We haven't compared a gradient at Hg with measurement, so the known error doesn't cover it.", "The remaining notes are on the crystal's structure and ground state.", "The gap of a halide in r²SCAN is typically 25 to 35% too narrow, by our tests."], "values": {"sites": {"Cs1": {"Vzz_1e21_V_per_m2": -0.09, "asymmetry": 0.0, "isotope": "133Cs", "quadrupole_coupling_size_MHz": 0.0075, "highest_NQR_line_MHz": 0.0016}, "Cs2": {"Vzz_1e21_V_per_m2": 0.053, "asymmetry": 0.0, "isotope": "133Cs", "quadrupole_coupling_size_MHz": 0.0044, "highest_NQR_line_MHz": 0.0009}, "Hg": {"Vzz_1e21_V_per_m2": -0.23, "asymmetry": 0.0, "Vzz_axis": "along c", "isotope": "201Hg", "quadrupole_coupling_size_MHz": 2.17, "highest_NQR_line_MHz": 1.08}, "Cd": {"Vzz_1e21_V_per_m2": 0.24, "asymmetry": 0.0}, "F1": {"Vzz_1e21_V_per_m2": 12.0, "asymmetry": 0.0}, "F2": {"Vzz_1e21_V_per_m2": 10.3, "asymmetry": 0.0}}}, "structure": {"cell": {"a": 6.432, "c": 7.88}, "sites": [["Cs", "1a", 0, 0, 0], ["Cs", "2d", "1/3", "2/3", 0.331], ["Hg", "2d", "1/3", "2/3", 0.828], ["Cd", "1b", 0, 0, 0.5], ["F", "3e", 0.5, 0, 0], ["F", "6i", 0.1634, 0.8366, 0.6624]], "relaxed_in": "r²SCAN", "starting_structure": "a calculated one from the Alexandria database"}, "ground_state": {"method": "r²SCAN", "program": "dft", "energy_above_hull_meV_per_atom": 0, "magnetic_order": "none"}, "run_times": {"this_property": ["r²SCAN single point with electric field gradients (15 atoms, 144 k-points): 25 s on 4 vCPUs (Intel Xeon)."]}}